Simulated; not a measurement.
{"formula": "Rb2CuCoF6", "space_group": "Cmmm", "property": "relaxed structure and formation energy", "method": {"name": "r²SCAN+U (U = 2.3 eV on Co)", "program": "dft", "known_error": "On oxides and halides with a U in our tests, it missed measured formation enthalpies by 0.03 eV per atom and volumes by 1% on average. Its competing phases and elements may have used any of our builds. Put on one zero, their energies agreed within 0.13 meV per atom in nine of ten, but about one magnetic run in fifty ended in another state."}, "notes": ["A learned potential took the relaxation's first steps, and DFT finished it. No distortion of lower symmetry was looked for, except any that an order of spins or orbitals brings, so the crystal may be unstable against one.", "The hull is built from a list of measured and predicted phases of these elements, in the same method. Most of those were relaxed by a learned potential and then loosely by DFT, which in a few left the potential's cell as it was.", "The energies of the metals with a U, and of O₂, F₂ and Cl₂, each have a shift that is fitted to measured formation enthalpies.", "In our tests on fluorides of Cr and Co, the method favoured the metal's higher valence by about 0.2 eV per metal atom, which bears on the energy above the hull.", "A label such as F1 counts that element's sites, in the structure's order.", "The formation energy is relative to bcc Rb, fcc Cu, Co's fitted energy and F₂'s fitted energy.", "Our list of phases has no other structure of this formula, so none was compared.", "Its gap is called direct or indirect in the zone of the magnetic cell, which is twice as large as the crystal's primitive cell and folds its bands.", "r²SCAN+U can choose the wrong magnetic order, or give one to a crystal that really has none.", "With a U, an order of the d orbitals can distort a crystal far more than it really does."], "caution": "Some of these results are doubtful; see the notes after them.", "structure": {"cell": {"a": 8.054, "b": 8.593, "c": 4.048}, "sites": [["Rb", "4e", 0.25, 0.25, 0], ["Cu", "2c", 0.5, 0, 0.5], ["Co", "2d", 0, 0, 0.5], ["F", "2a", 0, 0, 0], ["F", "2b", 0.5, 0, 0], ["F", "4h", 0.2647, 0, 0.5], ["F", "4j", 0, 0.2332, 0.5]], "relaxed_in": "r²SCAN+U (U = 2.3 eV on Co)", "before_relaxation": {"source": "a calculated one, made by putting other elements into a structure from the Materials Project or the Crystallography Open Database and relaxing it with the learned potential PET-OMat", "space_group": "P4/mmm", "cell": {"a": 5.895, "c": 4.156}, "sites": [["Rb", "2e", 0, 0.5, 0.5], ["Cu", "1a", 0, 0, 0], ["Co", "1c", 0.5, 0.5, 0], ["F", "1b", 0, 0, 0.5], ["F", "1d", 0.5, 0.5, 0.5], ["F", "4j", 0.2517, 0.2517, 0]]}}, "values": {"formation_energy_eV_per_atom": -2.521, "energy_above_hull_meV_per_atom": 15, "band_gap_eV": 1.22, "gap_is_direct": false, "least_direct_gap_eV": 1.3, "density_g_per_cm3": 4.83, "volume_Å3_per_atom": 14.01, "magnetic_order": "antiferromagnetic", "kind_of_order_is_decided_in_this_method": false, "net_moment_μB_per_formula_unit": 0.0, "dimensions_of_bonding": 3, "is_polar": false, "nearest_neighbours_Å": {"Cu–F": 1.9, "Co–F": 2.0, "Rb–F": 2.86}, "neighbours": {"Rb": "12 F (4 at 2.86, 4 at 2.94 and 4 at 2.95 Å) [RbF₁₂ cuboctahedron]", "Cu": "6 F (2 at 1.90, 2 at 2.02 and 2 at 2.29 Å) [CuF₆ octahedron, uneven bonds]", "Co": "6 F (2 at 2.00, 2 at 2.02 and 2 at 2.13 Å) [CoF₆ octahedron]", "F1": "2 Co at 2.02 Å (180° apart) and 4 Rb at 2.94 Å", "F2": "2 Cu at 2.02 Å (180° apart) and 4 Rb at 2.94 Å", "F3": "1 Cu at 1.90 Å, 1 Co at 2.13 Å (Cu–F–Co 180°) and 4 Rb at 2.95 Å", "F4": "1 Co at 2.00 Å, 1 Cu at 2.29 Å (Co–F–Cu 180°) and 4 Rb at 2.86 Å"}, "shortest_distances_of_other_pairs_Å": {"Rb–Cu": 3.57, "Rb–Co": 3.57}, "lowest_mixture_of_other_formulas": [{"formula": "RbCoF3", "space_group": "Pm-3m", "share_of_atoms": 0.5, "formation_energy_eV_per_atom": -2.68, "structure_is_by_analogy": true}, {"formula": "RbCuF3", "space_group": "I4/mcm", "share_of_atoms": 0.5, "formation_energy_eV_per_atom": -2.392, "structure_is_from": "the Materials Project"}], "energy_above_that_mixture_meV_per_atom": 15}, "notes_on_the_results": {"notes": ["The crystal's relaxation began in space group P4/mmm with 10 atoms in the primitive cell, and didn't keep that symmetry.", "Through its 6 F, Cu shares corners with 2 Cu (Cu–F–Cu 180°) and 4 Co. Through its 6 F, Co shares corners with 4 Cu and 2 Co (Co–F–Co 180°). That count leaves out Rb.", "The magnetic order is undecided, since the order that was lowest in rougher runs has no final run on this structure.", "The pattern of the opposed spins is in doubt, since the order that was lowest in rougher runs seems to lack a change of structure by which the ground state gained.", "Occupations of the d shells' natural orbitals, out of 1 for each spin, with U = 2.3 eV on Co: Co, majority 1.00 × 3, 0.99, 0.98 and minority 1.00 × 2, 0.11, 0.07, 0.04.", "The electrons with a U may settle in several states, and this is the lowest that a search found in this cell. The orbitals with a U have less symmetry than the starting structure, and the atoms were free to follow.", "The crystal has moments on Cu, which has no U, and in our tests on such compounds the gap in r²SCAN+U was typically a third of HSE06's."]}, "run_times": {"relaxation_and_ground_state": ["r²SCAN+U single point (10 atoms, 72 k-points, spin-polarised): 34 s on 4 vCPUs (Intel Xeon).", "r²SCAN+U search for the lowest filling of the orbitals, 3 runs (spin-polarised, light settings): from 32 s (20 atoms, 12 k-points) to 2.8 min (10 atoms, 16 k-points) on 4 vCPUs (Intel Xeon), summing to 5.4 min.", "r²SCAN+U single point, 10 runs (10 atoms): from 14 s (200 k-points, light settings) to 54 s (72 k-points, spin-polarised) on 4 vCPUs (Intel Xeon), summing to 5.7 min.", "r²SCAN+U single point, 22 runs (spin-polarised): from 9 s (20 atoms, 3×3×3 k-mesh, light settings) to 31 s (20 atoms, 64 k-points, light settings) on 16 vCPUs (Intel Xeon), summing to 7.0 min.", "r²SCAN+U relaxation, 14 runs (spin-polarised): from 28 s (10 atoms, 300 k-points, 6 steps) to 72 s (20 atoms, 180 k-points, 2 steps) on 16 vCPUs (Intel Xeon), summing to 11 min.", "r²SCAN+U single point with band energies, 2 runs (20 atoms, 180 k-points, spin-polarised): 24 s (bands at 113 k-points) and 37 s (bands at 37 k-points) on 16 vCPUs.", "Together these used 5.7 vCPU-hours."]}}